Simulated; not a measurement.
{"formula": "Mg3ZnO4", "space_group": "P4/mmm", "property": "point defect", "of": {"defect": "Al on Zn's site"}, "method": {"name": "HSE06 supercell at one k-point, with the atoms held where r²SCAN left them after a search in PBEsol, and corrected for its size", "program": "VASP 6.6.1, with our DFT code for the band gap and the permittivities, and pydefect 0.10.1 for the correction", "known_error": "Twenty donors' levels were 0.13 eV from measured ones on average, but the eight deeper than 0.1 eV were 0.3 off and the worst 1.2."}, "notes": ["Charges from +1 to −1 were calculated, in a supercell of 96 atoms whose images lie 10.3 Å apart. There, at one mean-value k-point, away from Γ, VASP relaxed ten defect structures with PBEsol, and then, with r²SCAN, the best at each charge that the defect held. A relaxation stops, often at its first step in the second functional, once it is predicted to gain under 4 meV more in the first or 8 meV in the second, and that gain is counted. One that runs out of steps may have up to 50 meV left. The size correction (after Kumagai and Oba) uses a static permittivity of 11.9 to 12.4 by axis.", "Only the nearest neighbours are listed, so longer bonds may be left out.", "The remaining notes are on the crystal's structure and ground state.", "The gap in r²SCAN is typically 20 to 30% too narrow, by our tests."], "caution": "Some of these results are doubtful; see the notes after them.", "values": {"host_band_gap_eV": 4.52, "stable_charges": [1, 0], "transition_levels": [{"charges": "+1/0", "above_valence_band_eV": 4.49, "below_conduction_band_eV": 0.03, "kind": "shallow donor"}]}, "structure": {"cell": {"a": 2.987, "c": 8.439}, "sites": [["Mg", "1a", 0, 0, 0], ["Mg", "2h", 0.5, 0.5, 0.2505], ["Zn", "1b", 0, 0, 0.5], ["O", "1c", 0.5, 0.5, 0], ["O", "1d", 0.5, 0.5, 0.5], ["O", "2g", 0, 0, 0.2476]], "relaxed_in": "r²SCAN", "starting_structure": "a calculated one from the Alexandria database"}, "ground_state": {"method": "r²SCAN", "program": "our DFT code", "energy_above_hull_meV_per_atom": 24, "magnetic_order": "none"}, "notes_on_the_results": {"notes": ["VASP then ran HSE06 on two of the defect's structures and on the perfect cell, with the atoms held. Those are the states that were stable in r²SCAN or might become so, and the hybrid hasn't tested any other charge. The valence-band top is the perfect cell's highest level, moved by r²SCAN's step from its k-point to the true top, and the gap of 4.5 eV is HSE06's by our DFT code.", "As the Fermi level rises through the gap, the defect's charge goes from +1 to 0. (+1/0) is shallow: no deeper state of its electron was found, and a hydrogen-like model with a calculated band mass of 0.35 free-electron masses binds it by roughly 0.032 eV. No negative state was found to be stable in the gap.", "Counting from the valence-band top, the study from r²SCAN's energies, in the same gap, has (+1/0) shallow, about 0.032 eV from the conduction-band bottom by a hydrogen-like model.", "At a charge of +1, it has 6 O at 1.94 to 2.00 Å, where Zn had 6 O at 2.12 Å.", "In HSE06 some of the charge is in a band at a charge of 0, so that state is left out.", "At a charge of −1 the extra electrons spread widely from each of the search's usual starting structures that settled in PBEsol, whose conduction band lies too low. So four distorted starting structures were relaxed again at a k-point where that band lies 0.56 eV higher. None gave a settled structure with those electrons localised in the gap. A DX centre isn't ruled out.", "These further numbers aren't settled. A state at a charge of 0 isn't counted, since some of the charge is in a band. If it is counted, then by HSE06's own states, at +1 and 0, (+1/0) lies 0.36 eV inside the conduction band. The energy of so spread an electron depends on the cell. At its one k-point, the perfect crystal's lowest empty level lies 0.71 eV above the conduction-band bottom, and the electron gains up to 0.14 eV by exchange with itself.", "A shallow level's depth isn't the hybrid's own, since the model takes its mass and permittivity from the study in r²SCAN. HSE06 often makes so wide a gap too narrow, by a few tenths of an eV or, in the widest, by over 2 eV, so levels may lie further from one edge or both than is given, and one just inside the true gap may be missed.", "Another form of this crystal is 2 meV per atom lower, so this one may be unstable to a distortion that this supercell can't hold."]}, "run_times": {"this_property": ["Our DFT code, r²SCAN single point (8 atoms, 128 k-points): 5 s on 4 vCPUs (AMD EPYC).", "Our DFT code, HSE06 single point with band energies (8 atoms, 147 k-points, bands at 3 k-points): 23 s on 16 vCPUs (AMD EPYC).", "Our DFT code, r²SCAN single point with band energies (8 atoms, 288 k-points, bands at 4 k-points): 7 s on 4 vCPUs (AMD EPYC).", "Our DFT code, r²SCAN DFPT Γ-point phonons, permittivity and Born charges with their ground state (8 atoms, 128 k-points, further k-points of its own for the field's response): 21 s on 4 vCPUs (AMD EPYC).", "pydefect, finite-size charge corrections, 10 runs: 2 to 3 s each on 4 vCPUs (AMD EPYC), summing to 26 s.", "Its runs, timed or not, include those on the perfect crystal, and the semilocal search for the defect's structures."]}}